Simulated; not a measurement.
{"material": "amorphous SiO₂/largely crystalline HfO₂ with an oxide layer of 75% P and 25% Dy", "family": "dipole layers between amorphous silica and largely crystalline hafnia", "design": {"dopant": "Dy", "codopant": "P", "share": 75}, "added_cations_1e14_per_cm2": {"Dy": 1.81, "P": 5.44}, "method": "Learned potentials made this structure. NEP89 quenched the two films, and PET-MAD relaxed them, and then, with every mass set to 25 u, melted the middle of the stack at 5000 K, held it at 3200 K for 4.5 ps, cooled it to 1400 K in 9 ps and then to 100 K, and relaxed it. r²SCAN in our DFT code at 500 eV (PAW, Γ point, dipole correction) then relaxed it for up to 12 steps, towards 0.12 eV/Å. Atoms tagged 0 stayed where the potentials put them, and those tagged 2 moved as one body. The undoped stacks' and crystalline oxides' values were calculated beforehand in our DFT code, with the same PAW files. A threshold shift is the vacuum step of a blank, which is the same stack with a layer of HfO₂, less this stack's. The learned potential is poor for open 4f shells, so it melted Y in place of Dy, and only the DFT relaxation tells the two apart. There Dy is trivalent, with its 4f electrons held in the core, so their levels are left out of the gap. In trials with P alone, no chain of bonds joined the silica to the hafnia in 3 of 16 cells. The shift of such a cell is that of two separate faces with the oxide between them, and not of a bonded gate stack.", "check_against_measurements": "This method missed its check: for six elements, differences between mean shifts were 0.32 V off, where 0.25 was allowed and predicting no change gives 0.44. That supports a large change's direction, and not its size. The other quantities are unchecked. Measured with Dy alone, in other stacks: about −0.25 V from a 1 nm cap, of which an unknown share reached the interface (Van Elshocht et al., Journal of Vacuum Science and Technology B 27, 209, 2009). No measured shift was compared for P.", "limits": "There is no silicon channel, gate metal or fixed charge, and the layer was put at the interface by hand. The potentials have no explicit long-range electrostatics. PET-MAD's energies favour large dipoles more than r²SCAN's do, so it probably exaggerates differences between layers. The slab's free faces can set its gap. The melt's height is fixed by an assumed volume for each oxide, which the added thickness mostly repeats.", "note": "This is one small glass. Its step scatters from glass to glass by 0.6 to 1.2 V, depending on the layer, so only the mean of many is a prediction. A state's shares are as our DFT code divides it among the atoms, and another division would give other shares.", "caution": "Some of these results are doubtful; see the notes after them.", "zero_of_the_shifts": "The blank only adds HfO₂ to HfO₂, which should shift nothing, yet its vacuum step lies 0.26 ± 0.05 V from that of the stack with no layer, for an unknown cause. So the zero of these shifts is unsure by about that much, and those from the blank were mostly more negative than the measured ones.", "threshold_shift_of_all_cells_V": {"mean": -0.463, "standard_error": 0.103, "cells": 126, "mean_from_the_stack_with_no_layer": -0.189}, "r2SCAN": {"vacuum_step_hafnia_less_silica_eV": -2.124, "slab_gap_eV": 3.422, "highest_filled_state_shares": {"Si": 0.04, "O": 0.95, "Hf": 0.0, "P": 0.0, "Dy": 0.01}, "lowest_empty_state_shares": {"Si": 0.0, "O": 0.39, "Hf": 0.61, "P": 0.0, "Dy": 0.0}, "threshold_shift_V": 0.644, "largest_force_left_eV_per_angstrom": 0.722, "dopants": {"Dy": {"effective_coordination_number": 4.61, "oxygen_bond_angstrom": 2.228, "share_of_its_oxygens_on_Si": 0.2, "share_of_its_oxygens_on_Hf": 0.3}, "P": {"effective_coordination_number": 3.9, "oxygen_bond_angstrom": 1.537, "share_of_its_oxygens_on_Si": 0.17, "share_of_its_oxygens_on_Hf": 0.58}}, "Si_O_Si_bridges": 44, "oxygens_on_one_Si": 8, "O_O_bonds": 0}, "structure_from_the_learned_potentials": {"cell_angstrom": [10.5, 10.5, 30.0], "elements": "Si O Si O O O O O O Si O O Si O O O Si O O O Si O O O Si O O O O O Si O Si Si Si Si Si Si O O O O O Si Si O O O Si O O Si O Si Si O O Si O Si O O O O Si O O O O O Si O O Hf O O O O O O O O Hf Hf O Hf O O Hf O O O O O O O O O Hf Hf Hf Hf Hf Hf Hf O Hf O O O O O Hf Hf Hf Hf O O O Hf O O O Hf O O O Hf O O O O O Hf Hf O O O O Hf O Hf O O O P Dy P O P O O O Dy O P O O O O O O P P O O O O O O", "tags": "00101001100001000111111100000101000011100011011011010110011001000110111021122122111211212121211222121211122111121121221122221122221212211212122111111111111111111111111111", "positions_angstrom": [[4.132, 8.754, 5.872], [2.688, 8.373, 5.17], [9.165, 9.908, 12.467], [7.721, 10.191, 6.233], [8.827, 8.45, 11.884], [3.812, 10.216, 6.48], [1.936, 1.716, 5.99], [4.277, 2.997, 10.165], [4.156, 8.924, 12.173], [5.612, 3.394, 6.584], [0.353, 2.418, 8.08], [10.269, 0.332, 6.586], [8.254, 7.881, 8.407], [9.176, 2.758, 10.29], [8.756, 3.938, 7.842], [3.432, 5.638, 8.29], [9.342, 2.672, 8.673], [1.944, 2.268, 10.667], [2.938, 6.496, 12.01], [6.694, 2.092, 10.25], [4.058, 7.534, 11.347], [6.438, 4.743, 10.298], [5.225, 0.889, 12.659], [1.399, 6.288, 9.885], [0.407, 1.832, 6.542], [3.043, 1.366, 8.26], [9.001, 9.326, 8.39], [4.945, 4.82, 6.16], [0.233, 7.231, 5.491], [1.061, 4.45, 11.718], [9.237, 6.753, 5.93], [3.524, 7.799, 9.824], [8.638, 3.799, 6.215], [2.546, 6.866, 8.915], [3.883, 5.871, 6.735], [1.753, 7.31, 6.017], [1.437, 5.99, 11.486], [6.138, 2.059, 13.359], [2.595, 9.556, 18.79], [9.83, 2.774, 5.714], [2.514, 5.866, 5.84], [5.71, 3.415, 8.188], [2.939, 3.366, 13.101], [1.754, 3.046, 12.107], [7.04, 8.724, 6.014], [7.593, 2.29, 12.644], [2.629, 0.372, 13.004], [8.46, 1.379, 8.196], [5.799, 3.353, 9.772], [8.561, 0.392, 11.336], [4.424, 7.41, 6.76], [9.183, 7.012, 12.54], [5.634, 8.903, 5.21], [6.924, 6.201, 10.82], [8.039, 1.907, 11.138], [9.16, 6.843, 7.553], [8.917, 5.226, 5.502], [3.242, 1.775, 9.84], [7.713, 7.134, 9.73], [3.354, 1.25, 6.691], [6.888, 8.104, 7.535], [0.23, 6.772, 12.182], [7.098, 3.296, 5.918], [4.581, 2.198, 6.18], [8.854, 0.055, 7.346], [5.537, 3.492, 13.578], [3.747, 0.408, 10.556], [1.863, 7.658, 7.637], [8.049, 5.988, 11.986], [5.557, 6.912, 11.349], [3.967, 0.032, 12.11], [8.114, 7.74, 5.267], [9.102, 1.561, 24.776], [6.582, 1.526, 19.424], [8.022, 5.034, 21.191], [6.293, 1.558, 24.826], [9.102, 5.063, 24.773], [7.982, 8.496, 21.268], [1.363, 3.31, 23.014], [3.858, 8.559, 24.777], [2.83, 8.681, 21.274], [10.256, 5.294, 19.943], [1.701, 4.879, 19.46], [10.397, 10.308, 24.403], [4.486, 1.02, 18.891], [4.615, 3.691, 20.75], [3.853, 1.566, 24.772], [6.914, 8.238, 16.241], [7.73, 1.56, 23.303], [2.429, 6.759, 19.268], [3.894, 6.809, 22.817], [7.564, 10.054, 19.157], [9.108, 8.562, 24.776], [5.361, 1.289, 21.09], [0.722, 3.032, 20.345], [3.85, 5.063, 24.778], [6.292, 5.059, 24.827], [3.888, 3.317, 22.817], [8.937, 6.806, 20.56], [5.147, 6.81, 24.403], [8.798, 8.52, 15.419], [2.481, 5.061, 23.301], [9.126, 3.476, 20.613], [9.004, 10.052, 20.587], [3.855, 6.987, 20.729], [6.613, 3.31, 23.013], [10.4, 6.81, 24.398], [2.408, 3.762, 16.617], [5.619, 6.663, 17.596], [8.143, 1.534, 21.001], [2.431, 8.455, 16.703], [9.139, 3.309, 22.819], [3.436, 2.157, 17.601], [1.057, 7.992, 18.175], [7.73, 5.06, 23.302], [6.406, 8.375, 18.528], [9.142, 10.308, 22.819], [1.043, 5.061, 24.824], [1.978, 5.635, 15.097], [3.992, 10.323, 20.592], [1.042, 1.559, 24.83], [6.299, 8.562, 24.828], [6.616, 10.309, 23.011], [5.142, 3.31, 24.401], [5.134, 8.565, 20.11], [10.237, 8.378, 19.808], [6.618, 6.811, 23.016], [5.15, 10.308, 24.401], [1.366, 10.31, 23.014], [3.892, 10.307, 22.82], [8.635, 3.033, 18.808], [9.142, 6.812, 22.816], [7.82, 7.039, 18.998], [2.485, 8.561, 23.303], [2.479, 1.561, 23.304], [0.21, 0.593, 20.26], [5.194, 5.531, 20.771], [1.369, 6.812, 23.009], [7.411, 3.262, 16.042], [10.393, 3.309, 24.403], [0.007, 4.158, 15.899], [7.734, 8.56, 23.304], [1.049, 8.559, 24.826], [3.313, 3.614, 19.172], [1.02, 5.703, 17.513], [6.37, 2.188, 16.158], [8.758, 4.437, 17.143], [1.336, 4.832, 16.184], [9.113, 7.123, 14.155], [1.128, 0.58, 13.431], [0.726, 2.015, 12.918], [2.478, 1.361, 20.96], [0.86, 0.338, 14.848], [3.988, 4.502, 14.557], [6.088, 3.377, 19.518], [6.295, 6.704, 16.215], [10.086, 8.333, 16.895], [2.66, 5.106, 21.2], [3.162, 0.391, 16.646], [5.347, 6.354, 15.105], [8.668, 9.926, 14.019], [4.766, 9.191, 17.493], [1.275, 1.62, 19.99], [3.303, 9.539, 17.357], [7.623, 5.954, 16.186], [6.615, 1.274, 17.339], [0.307, 10.121, 12.476], [6.375, 1.344, 14.861], [4.934, 2.844, 16.308], [1.645, 1.645, 18.532]]}, "structure_after_r2SCAN": {"cell_angstrom": [10.5, 10.5, 30.0], "elements": "Si O Si O O O O O O Si O O Si O O O Si O O O Si O O O Si O O O O O Si O Si Si Si Si Si Si O O O O O Si Si O O O Si O O Si O Si Si O O Si O Si O O O O Si O O O O O Si O O Hf O O O O O O O O Hf Hf O Hf O O Hf O O O O O O O O O Hf Hf Hf Hf Hf Hf Hf O Hf O O O O O Hf Hf Hf Hf O O O Hf O O O Hf O O O Hf O O O O O Hf Hf O O O O Hf O Hf O O O P Dy P O P O O O Dy O P O O O O O O P P O O O O O O", "tags": "00101001100001000111111100000101000011100011011011010110011001000110111021122122111211212121211222121211122111121121221122221122221212211212122111111111111111111111111111", "positions_angstrom": [[4.132, 8.754, 5.872], [2.688, 8.373, 5.17], [9.158, 9.898, 12.412], [7.721, 10.191, 6.233], [8.844, 8.425, 11.865], [3.812, 10.216, 6.48], [1.936, 1.716, 5.99], [4.272, 2.987, 10.169], [4.137, 8.926, 12.163], [5.612, 3.394, 6.584], [0.353, 2.418, 8.08], [10.269, 0.332, 6.586], [8.254, 7.881, 8.407], [9.18, 2.757, 10.286], [8.756, 3.938, 7.842], [3.432, 5.638, 8.29], [9.342, 2.672, 8.673], [1.91, 2.289, 10.598], [2.978, 6.432, 12.005], [6.684, 2.078, 10.215], [4.071, 7.534, 11.337], [6.446, 4.746, 10.27], [5.168, 0.925, 12.612], [1.394, 6.352, 9.902], [0.407, 1.832, 6.542], [3.043, 1.366, 8.26], [9.001, 9.326, 8.39], [4.945, 4.82, 6.16], [0.233, 7.231, 5.491], [0.969, 4.467, 11.608], [9.237, 6.753, 5.93], [3.542, 7.786, 9.824], [8.638, 3.799, 6.215], [2.546, 6.866, 8.915], [3.883, 5.871, 6.735], [1.753, 7.31, 6.017], [1.423, 5.994, 11.484], [6.035, 2.207, 13.144], [2.611, 10.633, 18.478], [9.83, 2.774, 5.714], [2.514, 5.866, 5.84], [5.71, 3.415, 8.188], [2.836, 3.47, 12.999], [1.676, 3.072, 12.014], [7.04, 8.724, 6.014], [7.568, 2.299, 12.58], [2.584, 0.398, 12.983], [8.46, 1.379, 8.196], [5.791, 3.352, 9.769], [8.544, 0.377, 11.286], [4.424, 7.41, 6.76], [9.191, 7.003, 12.557], [5.634, 8.903, 5.21], [6.94, 6.189, 10.819], [8.034, 1.893, 11.095], [9.16, 6.843, 7.553], [8.917, 5.226, 5.502], [3.227, 1.781, 9.826], [7.704, 7.138, 9.732], [3.354, 1.25, 6.691], [6.888, 8.104, 7.535], [0.247, 6.788, 12.216], [7.098, 3.296, 5.918], [4.581, 2.198, 6.18], [8.854, 0.055, 7.346], [5.448, 3.674, 13.1], [3.682, 0.399, 10.543], [1.863, 7.658, 7.637], [8.058, 5.98, 11.99], [5.559, 6.886, 11.377], [3.919, 0.039, 12.093], [8.114, 7.74, 5.267], [8.934, 2.572, 24.391], [6.504, 2.591, 19.091], [7.835, 6.039, 20.801], [6.125, 2.569, 24.442], [8.935, 6.074, 24.389], [7.798, 9.504, 20.923], [1.195, 4.32, 22.63], [3.69, 9.57, 24.392], [2.659, 9.652, 20.876], [10.091, 6.288, 19.629], [1.477, 5.794, 19.056], [10.229, 11.318, 24.018], [4.55, 1.831, 18.518], [4.44, 4.646, 20.337], [3.685, 2.576, 24.387], [6.731, 8.817, 15.994], [7.562, 2.571, 22.918], [2.108, 7.721, 18.82], [3.726, 7.82, 22.433], [7.384, 11.062, 18.888], [8.941, 9.572, 24.392], [5.143, 2.49, 20.74], [0.558, 3.972, 19.925], [3.682, 6.074, 24.393], [6.124, 6.07, 24.443], [3.72, 4.327, 22.432], [8.753, 7.812, 20.196], [4.979, 7.821, 24.018], [8.71, 8.566, 15.377], [2.314, 6.072, 22.916], [8.996, 4.518, 20.238], [8.843, 11.06, 20.273], [3.67, 7.921, 20.331], [6.445, 4.321, 22.629], [10.232, 7.821, 24.014], [2.501, 4.13, 15.85], [5.414, 7.5, 17.561], [8.0, 2.583, 20.669], [2.271, 9.437, 16.466], [8.971, 4.32, 22.435], [3.486, 3.055, 17.286], [0.981, 9.196, 18.082], [7.562, 6.071, 22.918], [6.242, 9.422, 18.185], [8.974, 11.319, 22.434], [0.875, 6.071, 24.44], [1.99, 6.161, 14.67], [3.89, 11.305, 20.232], [0.875, 2.57, 24.446], [6.131, 9.572, 24.444], [6.448, 11.32, 22.626], [4.974, 4.321, 24.016], [4.963, 9.53, 19.76], [10.081, 9.443, 19.61], [6.45, 7.822, 22.632], [4.982, 11.319, 24.016], [1.198, 11.321, 22.63], [3.725, 11.318, 22.435], [8.47, 4.006, 18.456], [8.975, 7.822, 22.432], [7.692, 8.189, 18.664], [2.317, 9.572, 22.918], [2.311, 2.571, 22.919], [0.037, 1.561, 19.745], [5.021, 6.495, 20.444], [1.201, 7.823, 22.624], [7.4, 3.895, 15.283], [10.225, 4.32, 24.018], [0.066, 4.491, 15.156], [7.566, 9.571, 22.919], [0.881, 9.569, 24.441], [3.116, 4.55, 18.769], [0.973, 5.722, 17.069], [6.371, 2.896, 15.757], [8.843, 4.878, 16.454], [1.352, 5.167, 15.608], [9.086, 7.088, 14.177], [1.075, 0.625, 13.375], [0.662, 2.029, 12.805], [2.299, 2.307, 20.55], [0.755, 0.463, 14.788], [3.982, 4.896, 14.056], [5.769, 4.361, 18.933], [6.16, 7.299, 16.247], [10.062, 8.714, 16.8], [2.503, 6.1, 20.8], [3.112, 1.342, 16.261], [5.379, 6.659, 15.141], [8.644, 9.915, 13.954], [4.66, 10.067, 17.027], [1.136, 2.57, 19.538], [3.219, 10.507, 16.982], [7.592, 6.661, 16.404], [6.775, 2.278, 17.075], [0.296, 10.124, 12.43], [6.209, 1.752, 14.739], [4.993, 3.614, 15.935], [1.572, 2.602, 18.103]]}, "notes_on_the_results": {"known_limit": "Where our DFT code holds a lanthanide's 4f shell in the core, it uses pslibrary's PAW files with an added f projector. That projector was set by agreement with VASP, so a repeat in VASP isn't wholly independent. "}, "run_times": ["melt and quench of 2 cells with the learned potential PET-MAD, 64 runs (170 atoms): 3,767 to 6,128 s each on 4 vCPUs (AMD EPYC).", "r²SCAN relaxation in our DFT code, 128 runs (170 atoms): 126 to 942 s each on 16 vCPUs (AMD EPYC, Intel Xeon).", "HSE06 single point in our DFT code, 4 runs (170 atoms): 458 to 932 s each on 16 vCPUs (AMD EPYC, Intel Xeon)."]}